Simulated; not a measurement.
{"formula": "CaAg2NiF6", "space_group": "Pmmn", "property": "relaxed structure and formation energy", "method": {"name": "r²SCAN+U (U = 2.4 eV on Ni)", "program": "dft", "known_error": "On oxides and halides with a U in our tests, it missed measured formation enthalpies by 0.03 eV per atom and volumes by 1% on average. Its competing phases and elements may have used any of our builds. Put on one zero, their energies agreed within 0.13 meV per atom in nine of ten, but about one magnetic run in fifty ended in another state."}, "notes": ["A learned potential took the relaxation's first steps, and DFT finished it. No distortion of lower symmetry was looked for, except any that an order of spins or orbitals brings, so the crystal may be unstable against one.", "The hull is built from a list of measured and predicted phases of these elements, in the same method. Most of those were relaxed by a learned potential and then loosely by DFT, which in a few left the potential's cell as it was.", "The energies of the metals with a U, and of O₂, F₂ and Cl₂, each have a shift that is fitted to measured formation enthalpies.", "In our tests on fluorides of Cr and Co, the method favoured the metal's higher valence by about 0.2 eV per metal atom, which bears on the energy above the hull.", "A label such as F1 counts that element's sites, in the structure's order.", "The formation energy is relative to fcc Ag, fcc Ca, Ni's fitted energy and F₂'s fitted energy.", "Our list of phases has no other structure of this formula, so none was compared.", "In our tests on five chlorides and bromides, the gap in r²SCAN with a U was up to 1.5 eV too narrow. We have tested no fluoride, whose gap may be several eV too narrow.", "r²SCAN+U can choose the wrong magnetic order, or give one to a crystal that really has none."], "caution": "Some of these results are doubtful; see the notes after them.", "structure": {"origin_choice": 2, "cell": {"a": 5.736, "b": 8.232, "c": 6.171}, "sites": [["Ag", "4e", 0.25, 0.0461, 0.178], ["Ca", "2a", 0.25, 0.25, 0.696], ["Ni", "2b", 0.25, 0.75, 0.7973], ["F", "4e", 0.25, 0.5096, 0.7922], ["F", "4f", 0.0138, 0.25, 0.4121], ["F", "4f", 0.5168, 0.25, 0.9609]], "relaxed_in": "r²SCAN+U (U = 2.4 eV on Ni)", "before_relaxation": {"source": "a calculated one from the Alexandria database", "space_group": "Pmmn", "origin_choice": 2, "cell": {"a": 5.871, "b": 8.371, "c": 6.194}, "sites": [["Ag", "4e", 0.25, 0.0461, 0.1774], ["Ca", "2a", 0.25, 0.25, 0.6988], ["Ni", "2b", 0.25, 0.75, 0.7936], ["F", "4e", 0.25, 0.5101, 0.7903], ["F", "4f", 0.0125, 0.25, 0.4164], ["F", "4f", 0.5179, 0.25, 0.9624]]}}, "values": {"formation_energy_eV_per_atom": -2.35, "energy_above_hull_meV_per_atom": 95, "band_gap_eV": 2.51, "gap_is_direct": false, "least_direct_gap_eV": 2.55, "density_g_per_cm3": 4.88, "volume_Å3_per_atom": 14.57, "magnetic_order": "ferromagnetic", "kind_of_order_is_decided_in_this_method": false, "net_moment_μB_per_formula_unit": 2.0, "dimensions_of_bonding": 3, "is_polar": false, "nearest_neighbours_Å": {"Ni–F": 1.98, "Ca–F": 2.21, "Ag–F": 2.42}, "neighbours": {"Ag": "9 F at 2.42 to 2.91 Å", "Ca": "6 F (2 at 2.21, 2 at 2.22 and 2 at 2.24 Å) [CaF₆ octahedron, angles 75 to 102°]", "Ni": "6 F (2 at 1.98, 2 at 1.99 and 2 at 2.00 Å) [NiF₆ octahedron, angles 84 to 99°]", "F1": "1 Ni at 1.98 Å, 1 Ca at 2.22 Å and 3 Ag (1 at 2.42 and 2 at 2.89 Å)", "F2": "1 Ni at 1.99 Å, 1 Ca at 2.21 Å and 2 Ag at 2.60 Å", "F3": "1 Ni at 2.00 Å, 1 Ca at 2.24 Å and 4 Ag (2 at 2.64 and 2 at 2.91 Å)"}, "shortest_distances_of_other_pairs_Å": {"Ag–Ni": 3.33, "Ag–Ag": 3.36, "Ag–Ca": 3.42}, "lowest_mixture_of_other_formulas": [{"formula": "AgNiF3", "space_group": "I4/mcm", "share_of_atoms": 0.5, "formation_energy_eV_per_atom": -1.866, "structure_is_from": "our own calculations"}, {"formula": "CaF2", "space_group": "Fm-3m", "share_of_atoms": 0.3, "formation_energy_eV_per_atom": -4.259, "structure_is_from": "the Materials Project"}, {"formula": "AgF", "space_group": "P6_3/mmc", "share_of_atoms": 0.2, "formation_energy_eV_per_atom": -1.169, "structure_is_from": "our own calculations"}], "energy_above_that_mixture_meV_per_atom": 95}, "notes_on_the_results": {"notes": ["Another state ties with parallel spins, which are shown by convention.", "The lowest orders that were compared lie within 1 meV per magnetic atom of each other, so in this method the crystal would order only below about 10 K, if at all, unless other pairs of spins couple more strongly.", "Through its 9 F, Ag shares faces with 3 Ag, 1 Ca and 3 Ni, edges with 1 Ag and 3 Ca, and corners with 6 Ag. Through its 6 F, Ca shares faces with 2 Ag, edges with 6 Ag, and corners with 6 Ni. Through its 6 F, Ni shares faces with 6 Ag, and corners with 6 Ca.", "The AgF in the mixture lies 20 meV per atom below a measured form, which is in space group Fm-3m (COD 9008598).", "The magnetic order is undecided, since the lowest states are too close to rank with confidence.", "Occupations of the d shells' natural orbitals, out of 1 for each spin, with U = 2.4 eV on Ni: Ni, majority 1.00 × 5 and minority 1.00 × 3, 0.10 × 2.", "The band gap runs from the top of the valence bands at a point near k = (0.4, 0, 0.47) in the minority spin to the bottom of the conduction bands at Γ in the other. The least direct gap within one spin lies at Γ. Here k is in the reciprocal axes of the conventional cell."]}, "run_times": {"relaxation_and_ground_state": ["The learned potential PET-OMat, first guess at the structure, which DFT may not use (20 atoms): 12 s on 4 vCPUs (AMD EPYC).", "r²SCAN+U single point, 5 runs (20 atoms): from 14 s (36 k-points, light settings) to 28 s (36 k-points, spin-polarised, light settings) on 4 vCPUs (AMD EPYC), summing to 1.9 min.", "r²SCAN+U single point, 8 runs (spin-polarised): from 14 s (40 atoms, 18 k-points, light settings) to 76 s (40 atoms, 72 k-points) on 16 vCPUs (AMD EPYC), summing to 3.2 min.", "r²SCAN+U relaxation (20 atoms, 36 k-points, spin-polarised, 5 steps): 16 s on 16 vCPUs (AMD EPYC).", "r²SCAN+U single point with band energies, 2 runs (20 atoms, 144 k-points, spin-polarised): 22 s (bands at 36 k-points) and 33 s (bands at 73 k-points) on 16 vCPUs (AMD EPYC).", "Together these used 78 vCPU-minutes."]}}